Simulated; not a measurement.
{"formula": "Ba2Au5In3", "space_group": "Ibam", "property": "relaxed structure and formation energy", "method": {"name": "r²SCAN", "program": "dft", "known_error": "On alloys and other crystals with few anions or none in our tests, it missed measured formation enthalpies by 0.05 eV per atom and volumes by 1.5% on average. Its competing phases and elements may have used any of our builds. Put on one zero, their energies agreed within 0.13 meV per atom in nine of ten, but about one magnetic run in fifty ended in another state."}, "notes": ["A learned potential took the relaxation's first steps, and DFT finished it. No distortion of lower symmetry was looked for, except any that an order of spins or orbitals brings, so the crystal may be unstable against one.", "The values with spin–orbit coupling rest on a further run, with no atom moved. All the others leave it out.", "The hull is built from a list of measured and predicted phases of these elements, in the same method. Most of those were relaxed by a learned potential and then loosely by DFT, which in a few left the potential's cell as it was.", "In our tests the cohesive energies of 22 transition metals missed by 0.4 eV per atom on average, and a compound carries its elements' errors in proportion.", "The states at the Fermi level are averaged over about 0.1 eV.", "A label such as Au1 counts that element's sites, in the structure's order.", "The formation energy is relative to bcc Ba, fcc Au and tetragonal In.", "Our list of phases has no other structure of this formula, so none was compared."], "values": {"formation_energy_eV_per_atom": -0.63, "energy_above_hull_meV_per_atom": 24, "cohesive_energy_eV_per_atom": 3.47, "band_gap_eV": 0.0, "states_at_fermi_level_per_eV_per_atom": 0.41, "unenhanced_sommerfeld_coefficient_mJ_per_K2_per_mol_of_atoms": 0.96, "density_g_per_cm3": 10.31, "volume_Å3_per_atom": 25.84, "magnetic_order": "none", "formation_energy_with_spin_orbit_eV_per_atom": -0.629, "band_gap_with_spin_orbit_eV": 0.0, "states_at_fermi_level_with_spin_orbit_per_eV_per_atom": 0.41, "dimensions_of_bonding": 3, "is_polar": false, "nearest_neighbours_Å": {"Au–In": 2.74, "Ba–Au": 3.4}, "neighbours": {"Ba": "10 Au at 3.40 to 3.70 Å and 7 In at 3.60 to 3.89 Å", "Au1": "4 In at 2.79 Å, 2 Au at 3.47 Å and 4 Ba at 3.55 Å", "Au2": "3 In (2 at 2.80 and 1 at 2.90 Å), 4 Au (2 at 2.89 and 2 at 3.47 Å) and 4 Ba (2 at 3.67 and 2 at 3.70 Å)", "Au3": "3 In (1 at 2.74 and 2 at 2.86 Å), 2 Au at 2.89 Å and 4 Ba (1 at 3.40, 1 at 3.60 and 2 at 3.70 Å)", "In1": "6 Au (4 at 2.86 and 2 at 2.90 Å), 2 In at 3.47 Å and 4 Ba at 3.89 Å [distorted cuboctahedron]", "In2": "5 Au (1 at 2.74, 2 at 2.79 and 2 at 2.80 Å) and 4 Ba (1 at 3.60, 1 at 3.68 and 2 at 3.77 Å)"}, "lowest_mixture_of_other_formulas": [{"formula": "BaAu3In3", "space_group": "Pmmn", "share_of_atoms": 0.7, "formation_energy_eV_per_atom": -0.584, "structure_is_by_analogy": true}, {"formula": "BaAu2", "space_group": "P6/mmm", "share_of_atoms": 0.3, "formation_energy_eV_per_atom": -0.816, "structure_is_from": "the Materials Project"}], "energy_above_that_mixture_meV_per_atom": 24}, "structure": {"cell": {"a": 11.172, "b": 13.324, "c": 6.943}, "sites": [["Ba", "8j", 0.2298, 0.1303, 0], ["Au", "4a", 0, 0, 0.25], ["Au", "8g", 0, 0.2822, 0.25], ["Au", "8j", 0.1582, 0.3934, 0], ["In", "4b", 0.5, 0, 0.25], ["In", "8j", 0.0997, 0.8594, 0]], "relaxed_in": "r²SCAN", "before_relaxation": {"source": "a calculated one from the Alexandria database", "space_group": "Ibam", "cell": {"a": 11.29, "b": 13.487, "c": 7.006}, "sites": [["Ba", "8j", 0.2303, 0.1304, 0], ["Au", "4a", 0, 0, 0.25], ["Au", "8g", 0, 0.2812, 0.25], ["Au", "8j", 0.1574, 0.3925, 0], ["In", "4b", 0.5, 0, 0.25], ["In", "8j", 0.1006, 0.8598, 0]]}}, "notes_on_the_results": {"notes": ["The relaxed crystal is itself among the listed phases, one from Alexandria.", "No lower state came from starting with parallel spins."]}, "run_times": {"relaxation_and_ground_state": ["The learned potential PET-MAD, first guess at the structure, which DFT may not use (20 atoms): 11 s on 4 vCPUs (Intel Xeon).", "r²SCAN single point, 2 runs (20 atoms): 43 s (75 k-points, light settings) and 44 s (24 k-points, spin-polarised) on 4 vCPUs (Intel Xeon).", "r²SCAN single point, 3 runs (20 atoms): from 17 s (75 k-points, spin-polarised, light settings) to 23 s (192 k-points) on 16 vCPUs (Intel Xeon), summing to 61 s.", "r²SCAN relaxation (20 atoms, 96 k-points, 5 steps): 41 s on 16 vCPUs (Intel Xeon).", "r²SCAN single point with band energies (20 atoms, 96 k-points, bands at 108 k-points): 47 s on 16 vCPUs (Intel Xeon).", "r²SCAN single point with density of states (20 atoms, 45 k-points, 360-point k-mesh for the density of states): 34 s on 16 vCPUs (Intel Xeon).", "r²SCAN+SOC single point with density of states (20 atoms, 45 k-points, 360-point k-mesh for the density of states): 2.0 min on 16 vCPUs (Intel Xeon).", "Together these used 87 vCPU-minutes."]}}